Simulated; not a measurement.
{"formula": "Hg3Se2Cl2", "space_group": "I2_13", "property": "doping limits", "method": {"name": "r²SCAN+rVV10 supercells of the charged native defects, at one k-point, corrected for their size, and set against HSE06's band edges", "program": "VASP 6.6.1, with our DFT code for the band edges and the permittivity, and pydefect 0.10.1 for the correction", "known_error": "Where two crystals' limits differed by 0.75 eV or more, the one with the lower value had reached the higher measured carrier density in 26 of 26 p-type pairs, mostly against three oxides, and 36 of 47 n-type ones, and in wide gaps the limits can be too hopeful by 0.7 eV or more."}, "notes": ["The limits are from vacancies of Hg, Se and Cl; interstitial Hg, Se and Cl; the antisites Cl on Se, Cl on Hg, Se on Hg, Hg on Cl, Hg on Se and Se on Cl. Net charges are in brackets, with any spin. With its electrons paired, each is taken at its usual charges, or, if it has none, at growing charges of both signs, up to one that is too great for it, and beyond 4 only as far as its ions' full charges lead. Unpaired electrons are tried where one of those states has a level for them. A listed state needn't be the defect's stable one anywhere in the gap, and at a high charge may include carriers that the host traps beside it. The supercell has 56 atoms, and its images lie 12.8 Å apart. There, at one mean-value k-point, away from Γ, VASP relaxed 57 defect structures with PBEsol, and then, with r²SCAN+rVV10, each defect's best at each charge that it held. A relaxation stops, often at its first step in the second functional, once it is predicted to gain under 4 meV more in the first or 8 meV in the second, and that gain is counted. One that runs out of steps may have up to 50 meV left. The size correction (after Kumagai and Oba) uses a static permittivity of 14.2.", "A limit is the Fermi level at which the first of these native defects costs nothing, and says nothing of whether a dopant dissolves or is shallow. The growth may be as rich in Cl as the element is at 0 K, and isn't limited by the hot gas.", "The remaining notes are on the crystal's structure and ground state.", "The gap in r²SCAN+rVV10 is typically 20 to 30% too narrow, by our tests."], "values": {"host_band_gap_eV": 2.89, "p_type_limit_above_valence_band_eV": 0.81, "n_type_limit_below_conduction_band_eV": 0.11, "growth_for_these_limits": "the best for each doping"}, "structure": {"cell": {"a": 9.058}, "sites": [["Hg", "12b", 0.3084, 0, 0.25], ["Se", "8a", 0.2768, 0.2768, 0.2768], ["Cl", "8a", 0.0189, 0.0189, 0.0189]], "relaxed_in": "r²SCAN+rVV10", "starting_structure": "a measured one from the Crystallography Open Database"}, "ground_state": {"method": "r²SCAN+rVV10", "program": "our DFT code", "energy_above_hull_meV_per_atom": 0, "magnetic_order": "none"}, "notes_on_the_results": {"notes": ["Aligned by the mean electrostatic potential, HSE06's valence-band top lies 0.39 eV below r²SCAN+rVV10's, and its conduction-band bottom 0.28 eV above r²SCAN+rVV10's, whose gap is 2.21 eV with the supercell's settings. These values leave out spin–orbit coupling, which narrows the ground state's gap by 0.02 eV. The chemical potentials are bounded by the crystal's competing phases, calculated in our DFT code with r²SCAN+rVV10 at 0 K. Any lower form of its own formula is ignored.", "p-type limit: 0.81 eV, counted from the valence-band top into the gap. With the Fermi level there, the Cl vacancy (+) and Cl on Se (+) cost nothing. This is in the growth that favours p-type doping most, with chemical potentials, counted from the elements at 0 K, of −0.69 eV for Hg, 0.00 eV for Se and −1.03 eV for Cl, in equilibrium with elemental Se.", "In that growth, with the Fermi level at the valence-band top, the formation energies, in the order in which the donors would pin it, are −0.81 eV for the Cl vacancy (+), −0.81 eV for Cl on Se (+), −1.45 eV for interstitial Hg (2+), −1.40 eV for the Se vacancy (2+), −2.36 eV for Hg on Se (4+), −1.74 eV for Hg on Cl (3+), −0.91 eV for Se on Hg (2+), −0.78 eV for Hg on Se (2+), −0.99 eV for Hg on Se (3+, spin 1/2), −0.32 eV for Hg on Cl (+), −0.45 eV for Hg on Cl (2+, spin 1/2), −0.05 eV for interstitial Cl (+), 0.07 eV for Se on Hg (+, spin 1/2), 0.79 eV for Cl on Hg (2+, spin 1/2), 0.49 eV for interstitial Hg (+, spin 1/2), 0.66 eV for Cl on Hg (+), 1.05 eV for Hg on Se (+, spin 1/2) and 1.38 eV for the Se vacancy (+, spin 1/2). Where a defect costs more at a greater charge, by these energies it never takes that charge with the Fermi level in the gap. Around the Cl vacancy (+), its 6 nearest Hg (at first 2.90 to 3.36 Å away) move by up to 0.3 Å outwards.", "n-type limit: 0.11 eV, counted from the conduction-band bottom into the gap. With the Fermi level there, the Hg vacancy (2−) and Se on Cl (−) cost nothing. The mean of this limit and that from DD-RSH-CAM's edge is too near zero to tell whether n-type doping is hindered. This is in the growth that favours n-type doping most, with chemical potentials, counted from the elements at 0 K, of 0.00 eV for Hg, −0.51 eV for Se and −1.55 eV for Cl, in equilibrium with elemental Hg.", "In that growth, with the Fermi level at the conduction-band bottom, the formation energies, in the order in which the acceptors would pin it, are −0.21 eV for the Hg vacancy (2−), −0.11 eV for Se on Cl (−), 0.37 eV for the Se vacancy (2−), 0.21 eV for the Cl vacancy (−), 0.95 eV for Hg on Se (4−), 0.77 eV for Hg on Cl (3−), 0.96 eV for Hg on Se (3−, spin 1/2), 0.65 eV for Hg on Se (2−), 0.88 eV for Hg on Cl (2−, spin 1/2), 0.81 eV for Hg on Cl (−), 0.82 eV for the Se vacancy (−, spin 1/2), 1.13 eV for Hg on Se (−, spin 1/2), 1.50 eV for interstitial Cl (−) and 1.57 eV for Cl on Hg (−). Where a defect costs more at a greater charge, by these energies it never takes that charge with the Fermi level in the gap. For the Hg vacancy (−), a lower form of interstitial Cl (−) and interstitial Se (2−) there is only a rough estimate from PBEsol, by which each would pin the Fermi level later. Around the Hg vacancy (2−), its 2 nearest Se (at first 2.54 Å away) move about 0.15 Å outwards, and its 2 nearest Cl (at first 2.90 Å away) move by under 0.05 Å on average.", "HSE06 often falls short in a gap this wide. DD-RSH-CAM, a hybrid whose exact exchange follows the crystal's screening in r²SCAN, puts the band edges 3.5 eV apart, by our DFT code and without spin–orbit coupling. With its edges in place of HSE06's, the same defects would give a p-type limit of 1.19 eV and an n-type limit of 0.38 eV. In our tests on four oxides and nitrides, published n-type limits lay within about 0.2 eV of DD-RSH-CAM's, and three p-type ones between the two hybrids'.", "Cl on Hg (3+), Se on Hg (4+) and Se on Hg (3+) are left out, since each doesn't hold that charge here, and takes electrons from the valence band or from distant atoms. Cl on Hg (3−) and Cl on Hg (2−) are left out, since each doesn't hold that charge here, and gives electrons to the conduction band or to distant atoms. Whether a defect holds a charge was tested only in PBEsol or r²SCAN, so a state that is left out might be held with the Fermi level between r²SCAN's band edge and HSE06's. The n-type limit lies beyond r²SCAN's own band edge, so such a state could pin the Fermi level sooner. A hole or an electron in a wide orbital that is made of a band's own states is taken to move with that band's edge from r²SCAN to HSE06. The formation energies above include that change, which is 0.28 eV for the Se vacancy (+, spin 1/2) and 0.39 eV for Cl on Hg (2+, spin 1/2)."]}, "run_times": {"this_property": ["Our DFT code, r²SCAN single point, 2 runs (14 atoms): 10 s (3×3×3 k-mesh) and 23 s (5×5×5 k-mesh) on 4 vCPUs (Intel Xeon).", "Our DFT code, r²SCAN single point with band energies, 2 runs (14 atoms, 3×3×3 k-mesh): 20 s (bands at 9 k-points) and 23 s (bands at 22 k-points) on 4 vCPUs (Intel Xeon).", "Our DFT code, HSE06 single point with band energies (14 atoms, 3×3×3 k-mesh, bands at 1 k-point): 30 s on 16 vCPUs (AMD EPYC).", "Our DFT code, r²SCAN single point with band energies (14 atoms, 4×4×4 k-mesh, bands at 4 k-points): 19 s on 4 vCPUs (Intel Xeon).", "Our DFT code, r²SCAN DFPT Γ-point phonons, permittivity and Born charges with their ground state (14 atoms, 4×4×4 k-mesh, further k-points of its own for the field's response): 45 s on 16 vCPUs (AMD EPYC).", "pydefect, finite-size charge corrections, 89 runs: 2 to 3 s each on 4 vCPUs, summing to 3.6 min.", "Our DFT code, r²SCAN DFPT permittivity and Born charges with their ground state (14 atoms, 4×4×4 k-mesh, further k-points of its own for the field's response): 21 s on 16 vCPUs (AMD EPYC).", "Our DFT code, RPA@r²SCAN dielectric matrix at one q-point with its ground state (14 atoms, 1 k-point, 1,550 empty bands, 150 eV screening cutoff): 18 s on 16 vCPUs (AMD EPYC).", "Our DFT code, DD-RSH-CAM single point (14 atoms, 3×3×3 k-mesh): 36 s on 16 vCPUs (Intel Xeon).", "Our DFT code, DD-RSH-CAM's screened stand-in single point with band energies (14 atoms, 3×3×3 k-mesh, bands at 1 k-point): 73 s on 16 vCPUs (Intel Xeon).", "Its runs, timed or not, include those on the perfect crystal, and any on an element, but not those behind its hull of competing phases."]}}